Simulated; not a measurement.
{"formula": "Sc3IrAl3Ge2", "space_group": "P-62m", "property": "optical response and colour of a metal", "method": {"name": "r²SCAN", "program": "dft", "known_error": "In our tests on 21 metals, its reflectance near 633 nm missed the measured one by 4 percentage points in the median, but by 19 to 28 in copper, TiN and AuAl₂, and in an earlier test by 38 in VN."}, "notes": ["The spectrum is that of independent particles, without local fields or spin–orbit coupling. The free electrons' damping isn't calculated, but taken as 0.1 eV. The transitions between bands are smeared by 0.1 eV, and their lifetimes, which would smooth peaks and dips, are left out.", "A reflectance is a flat surface's at normal incidence, and the colour is that of its mirror reflection in daylight. They and ε are means over polarisations. The film is free-standing and has that mean ε, and the sunlight is AM1.5G. The sphere is far smaller than the wavelength, and a value for a range is a mean over photon energy. The dip is the lowest clear local minimum from 390 to 750 nm, and its place is only rough.", "The lowest plasmon is taken as the first energy at which ε₁ rises through zero with an ε₂ under 2, or under 5 if that zero is sharp. The strongest peak of energy loss can lie far higher. Over 8 eV ε₁ often grazes zero, so the plasmon can be many eV wide, and another zero could have counted. Its energy hasn't been tested against measurement."], "structure": {"cell": {"a": 6.665, "c": 4.074}, "sites": [["Sc", "3f", 0.4139, 0, 0], ["Ir", "1a", 0, 0, 0], ["Al", "3g", 0.7641, 0, 0.5], ["Ge", "2d", "1/3", "2/3", 0.5]], "relaxed_in": "r²SCAN", "starting_structure": "a calculated one from the Open Quantum Materials Database"}, "values": {"unscreened_plasma_energy_of_free_electrons_eV": 2.78, "least_unscreened_plasma_energy_over_polarisations_eV": 2.64, "polarisation_of_plasmon_and_onset": "along c", "lowest_plasmon_eV": 16.64, "interband_onset_eV": null, "reflectance_percent": {"450 nm": 48, "550 nm": 50, "633 nm": 48, "650 nm": 47}, "permittivity_at_633_nm": {"ε1": 15, "ε2": 19}, "dip_in_reflectance": {"wavelength_nm": 500, "reflectance_percent": 46}, "interband_ε2": {"0.5 eV": 9.0, "0.75 eV": 5.5, "1 eV": 7.8, "1.25 eV": 24, "1.5 eV": 19, "2 eV": 20, "3 eV": 18, "5 eV": 10}, "colour_CIELAB": {"L*": 75, "a*": 1, "b*": 1, "C*": 1}, "sunlight_absorbed_by_an_opaque_piece_percent": 52, "daylight_through_a_10_nm_film_percent": 22, "width_of_hyperbolic_range_eV": 0.0, "absorption_of_a_small_sphere_in_water_um2_per_um3": {"400 to 700 nm": 9.8, "700 to 1350 nm": 3.5}, "mean_interband_ε2_from_800_to_2500_nm": 13}, "ground_state": {"method": "r²SCAN", "program": "dft", "energy_above_hull_meV_per_atom": 0, "magnetic_order": "none"}, "notes_on_the_results": {"notes": ["The free electrons' plasma energy is 2.78 eV (2.6 across c and 3.0 along c). The plasmon is given for light polarised along c, where the crystal conducts best. That polarisation's ε₁ first rises through zero at 0.65 eV, but with an ε₂ of 7.4 that is too damped to count as a plasmon. The lowest zero that is sharp, or has little loss, is the plasmon at 16.64 eV.", "Up to 8 eV, the mean ε₂ of the transitions between bands has local peaks of 23 at 1.3 eV and 22 at 2.1 eV. For light polarised along c, the ε₂ of the transitions between bands is already over 1 at 0.3 eV, the lowest energy that is looked at, so no onset is given. A clear window, in which it stays under 1 just above the plasmon, is looked for only where the plasmon lies under 5 eV.", "Between 0.5 and 5 eV, a small sphere of it in water absorbs with its most prominent peak at 0.61 eV, where its cross-section for each volume is 6.9 μm² per μm³ and ε is −3.3 + 8.3i for the polarisation that absorbs most. By 5 eV that cross-section has risen further, to 50. The sphere's plasmon needs ε₁ near −3.5 and a small ε₂.", "From 3.82 eV to 4.30 eV, ε₁ is negative for one polarisation and positive for another. But to count as hyperbolic it has to be larger in size than ε₂ in both, and no such range is 0.05 eV wide. Within that stretch it comes nearest at 4.20 eV, where ε is −2.6 + 14i across c and 1.1 + 16i along c."]}, "run_times": {"this_property": ["r²SCAN single point with independent-particle optics (9 atoms, 539 k-points, 112 bands, k·p interpolation between the k-points): 71 s on 4 vCPUs (AMD EPYC)."]}}